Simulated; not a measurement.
{"formula": "Fe5Zn3", "space_group": "Cmmm", "property": "relaxed structure and formation energy", "method": {"name": "r²SCAN", "program": "dft", "known_error": "On magnetic metals in our tests, it missed measured formation enthalpies by 0.08 eV per atom and volumes by 2% on average. Its competing phases and elements may have used one too. Put on one zero, their energies agreed within 0.13 meV per atom in nine of ten, but about one magnetic run in fifty ended in another state."}, "notes": ["A learned potential took the relaxation's first steps, and DFT finished it. No distortion of lower symmetry was looked for, except any that an order of spins or orbitals brings, so the crystal may be unstable against one.", "The hull is built from a list of measured and predicted phases of these elements, in the same method. Most of those were relaxed by a learned potential and then loosely by DFT, which in a few left the potential's cell as it was.", "In our tests the cohesive energies of 22 transition metals missed by 0.4 eV per atom on average, and a compound carries its elements' errors in proportion.", "The states at the Fermi level are averaged over about 0.1 eV.", "A label such as Fe1 counts that element's sites, in the structure's order.", "The formation energy is relative to ferromagnetic bcc Fe and hcp Zn.", "Our list of phases has no other structure of this formula, so none was compared.", "r²SCAN puts the magnetic metals Cr, Fe and Co too low in energy beside many of their compounds, so one that has been made can seem unstable, most of all where that element is among its competing phases. In our tests, the formation energies of CoSb, Co₂P, Zr₂Co, HfCo₂, FeGe, FeSi and Cr₃Si lay about 0.1 to 0.2 eV per atom above measured ones, but those of Pt's alloys with Cr or Fe (CrPt₃, FePt, FePt₃ and Fe₃Pt) lay about as far below.", "r²SCAN can give a metal moments that are too large, or that the real one lacks, and can choose the wrong order."], "structure": {"cell": {"a": 7.532, "b": 7.38, "c": 3.553}, "sites": [["Fe", "2a", 0, 0, 0], ["Fe", "4e", 0.25, 0.25, 0], ["Fe", "4h", 0.2465, 0, 0.5], ["Zn", "2b", 0.5, 0, 0], ["Zn", "4j", 0, 0.2467, 0.5]], "relaxed_in": "r²SCAN", "before_relaxation": {"source": "a calculated one from the Alexandria database", "space_group": "Cmmm", "cell": {"a": 7.381, "b": 7.49, "c": 3.578}, "sites": [["Fe", "2a", 0, 0, 0], ["Fe", "4e", 0.25, 0.25, 0], ["Fe", "4h", 0.2431, 0, 0.5], ["Zn", "2b", 0.5, 0, 0], ["Zn", "4j", 0, 0.2475, 0.5]]}}, "values": {"formation_energy_eV_per_atom": 0.004, "energy_above_hull_meV_per_atom": 21, "cohesive_energy_eV_per_atom": 3.46, "band_gap_eV": 0.0, "states_at_fermi_level_per_eV_per_atom": 0.49, "unenhanced_sommerfeld_coefficient_mJ_per_K2_per_mol_of_atoms": 1.16, "density_g_per_cm3": 7.99, "volume_Å3_per_atom": 12.34, "magnetic_order": "ferromagnetic", "kind_of_order_is_decided_in_this_method": true, "net_moment_μB_per_formula_unit": 12.89, "dimensions_of_bonding": 3, "is_polar": false, "nearest_neighbours_Å": {"Fe–Zn": 2.54, "Fe–Fe": 2.56, "Zn–Zn": 2.58}, "neighbours": {"Fe1": "4 Zn at 2.54 Å and 8 Fe (4 at 2.57 and 4 at 2.64 Å) [cuboctahedron]", "Fe2": "6 Fe (4 at 2.56 and 2 at 2.64 Å) and 6 Zn (4 at 2.59 and 2 at 2.64 Å) [cuboctahedron]", "Fe3": "6 Fe (4 at 2.56 and 2 at 2.57 Å) and 6 Zn (2 at 2.60, 2 at 2.61 and 2 at 2.67 Å) [cuboctahedron]", "Zn1": "4 Zn at 2.58 Å and 8 Fe (4 at 2.61 and 4 at 2.64 Å) [cuboctahedron]", "Zn2": "10 Fe at 2.54 to 2.67 Å and 2 Zn at 2.58 Å [cuboctahedron]"}, "lowest_mixture_of_other_formulas": [{"formula": "Fe4Zn9", "space_group": "I-43m", "share_of_atoms": 0.542, "formation_energy_eV_per_atom": -0.031, "structure_is_from": "the Materials Project"}, {"formula": "Fe", "share_of_atoms": 0.458}], "energy_above_that_mixture_meV_per_atom": 21}, "notes_on_the_results": {"notes": ["The relaxed crystal is itself among the listed phases, one from Alexandria."]}, "run_times": {"relaxation_and_ground_state": ["The learned potential PET-OMat, first guess at the structure, which DFT may not use (8 atoms): 8 s on 4 vCPUs (Intel Xeon).", "r²SCAN single point, 20 runs: from 6 s (8 atoms, 90 k-points, spin-polarised) to 1.7 min (16 atoms, 6×6×6 k-mesh, spin-polarised, light settings) on 4 vCPUs, summing to 12 min.", "r²SCAN single point (8 atoms, 448 k-points, spin-polarised, light settings): 26 s on 16 vCPUs (Intel Xeon Platinum 8175M).", "r²SCAN relaxation, 2 runs (8 atoms, spin-polarised): 44 s (900 k-points, 6 steps) and 57 s (350 k-points, 7 steps) on 4 vCPUs.", "r²SCAN relaxation, 2 runs (16 atoms, 192 k-points, spin-polarised): 5 s (7 steps) and 6 s (8 steps) on one H100 GPU.", "r²SCAN relaxation (16 atoms, 192 k-points, spin-polarised, 4 steps): 33 s on 16 vCPUs (AMD EPYC).", "r²SCAN single point (8 atoms, 448 k-points, spin-polarised, light settings): 68 s on 4 vCPUs (Intel Xeon Platinum 8488C).", "r²SCAN single point with band energies (8 atoms, 900 k-points, bands at 358 k-points, spin-polarised): 58 s on 4 vCPUs (Intel Xeon 6975P-C).", "Together these used 79 vCPU-minutes and 11 s of an H100."]}}